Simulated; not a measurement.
{"formula": "Y2In", "space_group": "P6_3/mmc", "property": "phonon-limited electrical resistivity", "method": {"name": "An attempt at harmonic phonons and their coupling to each spin's electrons by linear response in PBEsol, without spin–orbit coupling", "program": "dft", "known_error": "It leaves out magnons and disorder of the spins, and in our tests it gave 0.24 to 0.79 times the measured resistivities of seven magnets that are ordered at 300 K, and Fe's current a polarisation of 21%, against 77% measured in a film (arXiv:2412.20531)."}, "notes": ["It's in PBEsol since the DFT code's linear response in r²SCAN doesn't take magnets.", "The remaining notes are on the crystal's structure and ground state.", "r²SCAN can give a metal moments that are too large, or that the real one lacks, and can choose the wrong order."], "caution": "The crystal's structure or ground state is in some doubt; see the notes after the results.", "values": {"resistivity_300K_microohm_cm": null}, "structure": {"cell": {"a": 5.399, "c": 6.756}, "sites": [["Y", "2a", 0, 0, 0], ["Y", "2c", "1/3", "2/3", 0.25], ["In", "2d", "1/3", "2/3", 0.75]], "relaxed_in": "r²SCAN", "starting_structure": "a measured one from the Crystallography Open Database"}, "ground_state": {"method": "r²SCAN", "program": "dft", "energy_above_hull_meV_per_atom": 0, "magnetic_order": "antiferromagnetic", "kind_of_order_is_decided_in_this_method": false}, "notes_on_the_results": {"notes": ["No value is given. PBEsol loses its moments, so the response would be of another state than the ground state's. Either state may be the real one.", "The remaining notes are on the crystal's structure and ground state.", "The magnetic order is undecided, since the lowest states are too close to rank with confidence.", "In its magnetic order, a distortion strains the crystal by up to 0.3% and shifts atoms by up to 0.09 Å, which is averaged out in the structure that is given."]}, "run_times": {"this_property": ["PBEsol single point (24 atoms, 16 k-points, spin-polarised): 22 s on 4 vCPUs (AMD EPYC).", "PBEsol single point, 2 runs (24 atoms, 140 k-points): 21 s and 37 s (spin-polarised) on 16 vCPUs (AMD EPYC).", "PBEsol relaxation (24 atoms, 60 k-points, spin-polarised, 7 steps): 38 s on 16 vCPUs (AMD EPYC).", "Together these used 27 vCPU-minutes."]}}